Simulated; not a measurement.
{"formula": "AgAsF6", "space_group": "P-31c", "property": "electronic permittivity and Born charges", "method": {"name": "HSE06 perturbation theory, with the ions held, on the structure from r²SCAN", "program": "dft", "known_error": "In our tests of HSE06 on 19 crystals without moments, the electronic permittivity was typically 2% from the measured one, and at worst 35% too low."}, "notes": ["The indices and the reflectance, at normal incidence, hold well below the gap and above the vibrations, and the polarisability is by Clausius and Mossotti's relation. A single permittivity is a mean over directions, and the single index and the reflectance follow from the mean electronic permittivity. The principal indices are listed lowest first, and the birefringence is their spread.", "Tensors have x along a and y in the plane of a and b, and a Born tensor is that of the atom at its site's listed position, with a row for each direction of the field.", "The structure's stability wasn't tested in HSE06.", "The remaining notes are on the crystal's structure and ground state.", "r²SCAN puts Cu's and Ag's filled d levels too high, so such a compound's gap is typically 1 to 2 eV too narrow, and can close."], "values": {"electronic_permittivity": 2.12, "refractive_index": 1.46, "principal_refractive_indices": [1.451, 1.451, 1.468], "birefringence": 0.017, "reflectance_below_the_gap": 0.035, "electronic_polarisability_Å3_per_formula_unit": 7.3, "electronic_permittivity_tensor": [[2.1, 0, 0], [0, 2.1, 0], [0, 0, 2.15]], "born_charges_e": [{"site": "Ag", "mean": 1.39, "tensor": [[1.36, 0, 0], [0, 1.36, 0], [0, 0, 1.45]]}, {"site": "As", "mean": 4.05, "tensor": [[3.98, 0.3, 0], [-0.3, 3.98, 0], [0, 0, 4.19]]}, {"site": "F", "mean": -0.91, "tensor": [[-0.84, 0.25, 0.24], [0.18, -0.93, -0.3], [0.25, -0.3, -0.94]]}]}, "structure": {"cell": {"a": 5.153, "c": 9.784}, "sites": [["Ag", "2c", "1/3", "2/3", 0.25], ["As", "2b", 0, 0, 0], ["F", "12i", 0.0349, 0.2918, 0.603]], "relaxed_in": "r²SCAN", "starting_structure": "a calculated one from the Alexandria database"}, "ground_state": {"method": "r²SCAN", "program": "dft", "energy_above_hull_meV_per_atom": 0, "magnetic_order": "none"}, "run_times": {"this_property": ["HSE06 single point (16 atoms, 32 k-points): 15 s on 16 vCPUs (Intel Xeon).", "HSE06 DFPT permittivity and Born charges with their ground state (16 atoms, 32 k-points, further k-points of its own for the field's response): 1.9 min on 16 vCPUs (Intel Xeon).", "Together these used 34 vCPU-minutes."]}}